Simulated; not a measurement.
{"fragment": "H", "formula": "H", "covered_by": "H*, 12 in the cell, or 8.8 a nm²", "face": "γ-TiAl(110)", "about": "Part of a network of reactions for the thermal atomic layer deposition of TiAl on itself. The slab was cut from the crystal at rev-vdW-DF2's lattice (a = 2.808, c = 4.064 Å), and is 8.4 Å thick, with its lowest 57% of atoms held and Al outermost. Its indices are those of the usual four-atom cell, whose a is √2 times that one. In rev-vdW-DF2 it had the lowest surface energy, by only 1 to 3%, of 8 endings of 5 low-index faces that aren't polar, each in its smallest cell, at chemical potentials midway between those of the film's equilibria with its two neighbouring solids. In rev-vdW-DF2's tests of this slab with Cl, CO and an adatom, a finer k-mesh than the energies' moved an energy of adsorption by up to 0.02 eV (1.3%), a wider cell (where the site was the same) by 0.02 eV (1.4%), and more held layers by 0.09 eV (6.0%), where the percentages are of those energies' mean size. The film is taken to be this form of the crystal, though it may grow in another, or be amorphous. The clean slab has no moment in rev-vdW-DF2, but r²SCAN+rVV10 has a magnetic state that is 5 meV an atom lower, which isn't used.", "method": "Plane-wave PAW DFT in our DFT code. rev-vdW-DF2 made the structures and vibrations, from starts that learned potentials proposed, and r²SCAN+rVV10, optB88-vdW and RPBE are single points on those structures. optB88-vdW is close kin to rev-vdW-DF2, so their agreement shows little. RPBE has no dispersion, so it binds large fragments too weakly, to the slab and to each other. A star marks what is adsorbed. Energies are electronic, with no zero-point energy unless they say so. PET-MAD ran with D3 dispersion. The slab is Al48Ti36, with its lowest 48 atoms held, in a cell of 1.37 nm² by 22.5 Å, with a dipole correction. Its k-mesh is 2×2 shifted for structures and 3×3 for energies, which are extrapolated from a Gaussian smearing of 0.2 eV. Each energy had a search for lower electronic states. rev-vdW-DF2's also tested for a magnet, and the other methods have spin only where it found one. In a bond or a structure the slab's atoms are marked (s) and the layer's (l), and z is from the slab's highest atom under the layer alone. Atoms count as bonded within 1.22 times the sum of their covalent radii plus 0.1 Å, and hollows of different stacking aren't told apart. Wavenumbers are with the slab held still, so by the reduced mass the stretch of a bond to one of its atoms is too low, by up to about half where that atom is much the lighter. The layer is held still too, so the stretch of a heavy atom's bond to one of its light atoms can be several times too low. The layer's copies are spectators, and whatever the equation names is added to them. Every structure has that same count, which stay whole on the slab but are arranged anew, and its energy is taken against the layer alone, as its own search arranged it, which needn't be the lowest way. What is added can squeeze the spectators into the rest of a small cell, which can cost more than on a wide face at this coverage. Only a metal atom that is added, bare or in a complex, may bond to spectators, and not if one of its ligands is their like. Any other bond to one counts as another species, and so as another step. Whether such a layer would form, or last at a process's temperature, isn't tested here.", "the_layer_alone_in_rev-vdW-DF2": {"copies_by_their_bonds": {"H to 1 Al and 2 Ti": 12}}, "known_errors": ["Against 9 binding energies of H, O and small molecules on Ru, Rh and Ir, derived from measurements, the mean absolute error was 0.33 eV (29% of the mean size) in rev-vdW-DF2, 0.49 (43%) in r²SCAN+rVV10, 0.33 (29%) in optB88-vdW and 0.29 (25%) in RPBE. In rev-vdW-DF2, all of them were too strong. RPBE's error is mostly that of NH₃ and two alkanes, which it binds too weakly or not at all. In rev-vdW-DF2, 7 differences between them of over 0.2 eV (0.61 on average) were 25% off, and 100% had the right sign. So rev-vdW-DF2 missed our pass mark (0.2 eV and 25%, with differences under 50% off and 85% right in sign). Trends between faces are barely tested. No measured case had a halogen, a precursor or a large ligand, or was on Mo or a compound.", "That check is of clean faces. Among spectators only two values were checked, water's binding among O on Ru and CO's barrier to burning among O on Rh (with 0.44 of a layer, against the measured 0.5), and the mean absolute error was 0.18 eV (20% of the mean size) in rev-vdW-DF2, 0.33 (37%) in r²SCAN+rVV10, 0.18 (21%) in optB88-vdW and 0.27 (30%) in RPBE. These are too few for a pass.", "A lower arrangement may exist. A fragment that is no step's reactant has seldom had such a start.", "Of 161 random states and tops on covered faces, a search twice as long from another seed found one lower by over 0.1 eV for 29 (18%), by 1.12 eV at most, and only a higher one for 25. It found one for 1 of the 2 that had none.", "In 14 random cases with no spin in the narrower cells, VASP's r²SCAN+rVV10 gave the saddles' heights over their two ends within 0.008 eV of this program's on average (1.0% of their mean size), and 0.04 eV at worst."], "search": "The learned potential PET-MAD relaxed 68 starts, and then 32 changes to the lowest. Another learned potential relaxed the lowest again. DFT relaxed 5 of the proposed structures.", "reaction": "0.5 H2(g) → H*", "its_energy_eV": {"covered": {"rev-vdW-DF2": -0.19, "r²SCAN+rVV10": -0.18, "optB88-vdW": -0.25, "RPBE": -0.18, "range": "0.07 eV, 35% of their mean size (0.07 eV without RPBE)", "signs": "agree"}, "clean": {"rev-vdW-DF2": -0.57, "r²SCAN+rVV10": -0.64, "optB88-vdW": -0.55, "RPBE": -0.4}}, "rise_from_the_clean_face_eV": {"rev-vdW-DF2": 0.38, "r²SCAN+rVV10": 0.45, "optB88-vdW": 0.3, "RPBE": 0.22, "range": "0.23 eV, 68% of their mean size (0.15 eV without RPBE)", "signs": "agree"}, "in_rev-vdW-DF2": {"bonded": "H to 1 Al and 2 Ti", "bonded_on_the_clean_face": "H to 1 Al and 2 Ti", "bonds_to_the_slab_Å": {"H1–Al(s)": [1.85], "H1–Ti(s)": [1.91, 1.91]}, "bader_charge_e": -0.85, "work_function_eV": {"the_layer_alone": 3.82, "with_it": 4.09}, "wavenumbers_cm-1": "757 976 1226", "to_the_nearest_spectators_Å": ["H1–H(l) 2.80", "H1–H(l) 2.81", "H1–H(l) 4.06"], "structure_Å": "H1 0.00 0.00 -0.01; Ti(s) 0.26 -1.40 -1.29; Ti(s) 0.24 1.41 -1.28; Al(s) -1.85 -0.03 0.00; H(l) -0.02 2.80 0.02; H(l) 0.09 -2.81 0.00; H(l) 4.06 0.03 -0.01"}, "run_times": ["a search for a fragment's layers with the learned potential PET-MAD (116 atoms): 2,488 s on 16 vCPUs (AMD EPYC).", "anneals by molecular dynamics, and relaxations with a learned potential, and not DFT (96 atoms): 141 s on one shared H100.", "relaxations with a learned potential, and not DFT, 2 runs (96 to 97 atoms): 1 s each on one shared H100.", "rev-vdW-DF2 relaxation of a slab in our DFT code, 10 runs (96 to 97 atoms): 41 to 135 s each on 16 vCPUs (AMD EPYC, Intel Xeon).", "rev-vdW-DF2 single point on a slab in our DFT code, with a search for lower electronic states, 4 runs (96 to 97 atoms): 47 to 331 s each on 16 vCPUs (AMD EPYC, Intel Xeon).", "a search for a fragment's poses with the learned potential PET-MAD (85 atoms): 54 s on 16 vCPUs (AMD EPYC).", "a search for a fragment's poses among spectators with the learned potential PET-MAD (97 atoms): 187 s on 16 vCPUs (AMD EPYC).", "r²SCAN+rVV10 single point on a slab in our DFT code, with a search for lower electronic states, 2 runs (96 to 97 atoms): 167 to 206 s each on 16 vCPUs (AMD EPYC, Intel Xeon).", "optB88-vdW single point on a slab in our DFT code, with a search for lower electronic states, 2 runs (96 to 97 atoms): 35 to 72 s each on 16 vCPUs (AMD EPYC).", "RPBE single point on a slab in our DFT code, with a search for lower electronic states, 2 runs (96 to 97 atoms): 39 to 48 s each on 16 vCPUs (AMD EPYC).", "rev-vdW-DF2 force constants of an adsorbate by finite differences in our DFT code (97 atoms): 167 s on 16 vCPUs (Intel Xeon)."]}